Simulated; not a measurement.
{"formula": "NbRuSb", "space_group": "F-43m", "property": "point defect", "of": {"defect": "Sb vacancy"}, "method": {"name": "DD-RSH-CAM supercell at one k-point, with the atoms held where r²SCAN left them after a search in PBEsol, and corrected for its size", "program": "VASP 6.6.1, with our DFT code for the band gap and the permittivities, and pydefect 0.10.1 for the correction", "known_error": "This sort of defect wasn't checked systematically, but donors' levels deeper than 0.1 eV were 0.4 eV from measured ones on average, and anion vacancies' 0.2 eV."}, "caution": "Some of these results are doubtful; see the notes after them.", "structure": {"cell": {"a": 6.162}, "sites": [["Nb", "4a", 0, 0, 0], ["Ru", "4c", 0.25, 0.25, 0.25], ["Sb", "4b", 0.5, 0.5, 0.5]], "relaxed_in": "r²SCAN", "starting_structure": "a calculated one from the Materials Project"}, "values": {"host_band_gap_eV": 0.82, "stable_charges": [1, 0, -1], "further_charges_may_be_stable": true, "transition_levels": [{"charges": "+1/0", "above_valence_band_eV": 0.55, "below_conduction_band_eV": 0.28}, {"charges": "0/-1", "above_valence_band_eV": 0.66, "below_conduction_band_eV": 0.16}]}, "ground_state": {"method": "r²SCAN", "program": "our DFT code", "energy_above_hull_meV_per_atom": 0, "magnetic_order": "none"}, "notes_on_the_results": {"notes": ["Charges from +3 to −3 were calculated, in a supercell of 48 atoms whose images lie 10.7 Å apart. There, at one mean-value k-point, away from Γ, VASP relaxed 18 defect structures with PBEsol, and then, with r²SCAN, the best at each charge that the defect held. A relaxation stops, often at its first step in the second functional, once it is predicted to gain under 4 meV more in the first or 8 meV in the second, and that gain is counted. One that runs out of steps may have up to 50 meV left. The size correction (after Kumagai and Oba) uses a static permittivity of 35.", "VASP then ran DD-RSH-CAM on five of the defect's structures and on the perfect cell, with the atoms held. Those are the states that were stable in r²SCAN or might become so, and the hybrid hasn't tested any other charge. The valence-band top is the perfect cell's highest level, moved by r²SCAN's step from its k-point to the true top, and the gap of 0.8 eV is DD-RSH-CAM's by our DFT code. These values leave out spin–orbit coupling, which narrows the ground state's gap by 0.02 eV. DD-RSH-CAM's share of exact exchange falls from 100% at short range to 5% at long range, which is the inverse of the crystal's electronic permittivity, and is half way between at 0.3 Å. Where a band edge is made of d levels whose shell isn't full, DD-RSH-CAM's gap can be far too wide: by 1 to 3 eV in the monoxides from MnO to NiO (Liu et al., 2020, J. Phys.: Condens. Matter 32, 015502). In our tests it is 0.7 eV too wide in TiO₂, whose shell is empty, and in LiCoO₂, whose cobalt has no moment, it is 6.5 eV where HSE06 gives 4.2.", "A charge of −2 isn't counted, since its last carriers may belong to the host, and stay near the defect only in so small a cell. But it may be a real state of the defect.", "As the Fermi level rises through the gap, the defect's charge seems to go from +1 to 0, then −1, then −2. (+1/0) lies 0.55 eV above the valence-band top and 0.28 eV below the conduction-band bottom. (0/−1) lies 0.66 eV above the valence-band top and 0.16 eV below the conduction-band bottom. (−1/−2) isn't settled, and came out 0.77 eV above the valence-band top and 0.06 eV below the conduction-band bottom.", "Counting from the valence-band top, the study from r²SCAN's energies, in HSE06's gap of 1.0 eV, has (+1/−1) at 0.73 eV; (−1/−3) at 0.95 eV. That puts (+1/−1) 0.29 eV and (−1/−3) 0.07 eV below HSE06's conduction-band bottom. Not all of that study's levels are settled.", "At a charge of +1, its 4 nearest Ru (at first 2.67 Å away) move about 0.1 Å inwards, and its 6 nearest Nb (at first 3.08 Å away) move about 0.05 Å outwards. At a charge of 0, with one unpaired electron and 78% of the atoms' spin on six Nb, its 4 nearest Ru (at first 2.67 Å away) move about 0.05 Å inwards, and its 6 nearest Nb (at first 3.08 Å away) move by under 0.05 Å on average. At a charge of −1, its 4 nearest Ru (at first 2.67 Å away) move about 0.05 Å inwards, and its 6 nearest Nb (at first 3.08 Å away) move by under 0.05 Å on average. At a charge of −2, with one unpaired electron and 77% of the atoms' spin on five Nb, its 4 nearest Ru (at first 2.67 Å away) move by under 0.05 Å on average, and its 6 nearest Nb (at first 3.08 Å away) move by under 0.05 Å on average.", "This method has missed carriers that trap themselves on low-spin Co in its oxides, so it may miss one on Ru here, and a level near a band edge may in truth be deeper. That near the conduction-band bottom, and at so high a charge, (−1/−2) may not lie in the gap at all, given the error of the correction for the cell's size.", "The charge 0 is stable by only 0.05 eV, which is within this method's error, so it may not be stable at all.", "The remaining notes are on the crystal's structure and ground state.", "Without spin–orbit coupling, a narrow gap in r²SCAN of a compound of Sb, Te, Hg or Tl can be too wide as well as too narrow."]}, "run_times": {"this_property": ["Our DFT code, r²SCAN DFPT permittivity and Born charges with their ground state (3 atoms, 6×6×6 k-mesh, further k-points of its own for the field's response): 10 s on 4 vCPUs (AMD EPYC).", "Our DFT code, RPA@r²SCAN dielectric matrix at one q-point with its ground state (3 atoms, 2×2×2 k-mesh, 525 empty bands, 150 eV screening cutoff): 4 s on 4 vCPUs (AMD EPYC).", "Our DFT code, DD-RSH-CAM single point (3 atoms, 6×6×6 k-mesh): 10 s on 16 vCPUs (AMD EPYC).", "Our DFT code, DD-RSH-CAM's screened stand-in single point with band energies (3 atoms, 6×6×6 k-mesh, bands at 3 k-points): 25 s on 16 vCPUs (AMD EPYC).", "Our DFT code, r²SCAN single point (3 atoms, 6×6×6 k-mesh): 6 s on 4 vCPUs (AMD EPYC).", "Our DFT code, HSE06 single point with band energies (3 atoms, 6×6×6 k-mesh, bands at 3 k-points): 20 s on 16 vCPUs (AMD EPYC).", "Our DFT code, r²SCAN single point with band energies (3 atoms, 7×7×7 k-mesh, bands at 4 k-points): 5 s on 4 vCPUs (AMD EPYC).", "Our DFT code, r²SCAN DFPT Γ-point phonons, permittivity and Born charges with their ground state (3 atoms, 6×6×6 k-mesh, further k-points of its own for the field's response): 14 s on 4 vCPUs (AMD EPYC).", "pydefect, finite-size charge corrections, 24 runs: 2 to 3 s each on 4 vCPUs, summing to 59 s.", "Its runs, timed or not, include those on the perfect crystal, and the semilocal search for the defect's structures."]}}